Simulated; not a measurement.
{"formula": "MgHfB4", "space_group": "P6/mmm", "property": "Bader charges", "method": {"name": "r²SCAN, with Bader's analysis of the density", "program": "our DFT code", "known_error": "In our tests on over 100 crystals, our DFT code's and VASP's mean charges of an element differed by 0.01 e in the median, and by about 0.3 e at most, in perchlorates, where our DFT code's match a calculation with all the electrons."}, "notes": ["A Bader charge is not an oxidation state: in a salt it's usually smaller, and in an alloy it also counts how the atoms share the space.", "Our own script averages the atoms' charges, and gives any maximum of the density on a bond between two like atoms of a non-metal or metalloid to those atoms.", "Electrons between the atoms, as in an electride, count as an atom's unless the density has a maximum there.", "The values leave out spin–orbit coupling."], "structure": {"cell": {"a": 3.109, "c": 7.04}, "sites": [["Mg", "1a", 0, 0, 0], ["Hf", "1b", 0, 0, 0.5], ["B", "4h", "1/3", "2/3", 0.254]], "relaxed_in": "r²SCAN", "starting_structure": "a calculated one, made by putting other elements into a structure from the Materials Project or the Crystallography Open Database and relaxing it with the learned potential PET-OMat"}, "values": {"mean_charges_e": {"Mg": 1.68, "Hf": 1.73, "B": -0.85}, "mean_basin_volumes_Å3": {"Mg": 5.0, "Hf": 11.3, "B": 10.7}}, "ground_state": {"method": "r²SCAN", "program": "our DFT code", "energy_above_hull_meV_per_atom": 29, "magnetic_order": "none"}, "run_times": {"this_property": ["Our DFT code, r²SCAN single point with Bader charges (6 atoms, 1,792 k-points): 9 s on 4 vCPUs (AMD EPYC)."]}}